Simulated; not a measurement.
{"formula": "Ca3N2", "space_group": "Pbcn", "property": "effective masses", "method": {"name": "r²SCAN without spin–orbit coupling or phonons, as the bare bands' conductivity masses, averaged over each edge's carriers at 300 K", "program": "The DFT code and BoltzTraP2 26.3.1", "known_error": "We have no test on bands as narrow as its holes', whose masses depend strongly on the functional, and whose real carriers often hop as small polarons, while in our tests the electrons' masses of 12 semiconductors were 8% off HSE06's."}, "notes": ["A carrier's mass is the harmonic mean over directions.", "The distance to the next band is the least at one k-point, among the states within 0.1 eV of the edge.", "Coordinates of k are in the reciprocal axes of the conventional cell.", "The remaining notes are on the crystal's structure and ground state.", "The gap in r²SCAN is typically 20 to 30% too narrow, by our tests."], "caution": "The crystal's structure or ground state is in some doubt; see the notes after the results.", "structure": {"cell": {"a": 8.899, "b": 6.178, "c": 6.322}, "sites": [["Ca", "4c", 0, 0.0442, 0.25], ["Ca", "8d", 0.1526, 0.3934, 0.6052], ["N", "8d", 0.1121, 0.2473, 0.9687]], "relaxed_in": "r²SCAN", "starting_structure": "a calculated one from the Alexandria database"}, "values": {"electron_mass_mₑ": 0.31, "electron_masses_by_direction_mₑ": {"along c": 0.3, "along a": 0.31, "along b": 0.33}, "electron_density_of_states_mass_mₑ": 0.3, "effective_density_of_conduction_states_at_300_K_per_cm3": 4.2e+18, "conduction_bottom_at": "Γ", "distance_to_the_next_conduction_band_eV": 1.11, "hole_mass_mₑ": 4.8, "hole_masses_by_direction_mₑ": {"along a": 3.5, "along c": 4.9, "along b": 7.2}, "hole_density_of_states_mass_mₑ": 8.8, "effective_density_of_valence_states_at_300_K_per_cm3": 6.6e+20, "valence_top_at": "near k = (0, 0.33, 0)", "distance_to_the_next_valence_band_eV": 0.0}, "ground_state": {"method": "r²SCAN", "program": "dft", "energy_above_hull_meV_per_atom": 32, "magnetic_order": "none"}, "notes_on_the_results": {"notes": ["The remaining notes are on the crystal's structure and ground state.", "The crystal lies 32 meV per atom above another structure of this formula, one from the Materials Project in space group Ia-3."]}, "run_times": {"this_property": ["r²SCAN single point with band energies, 6 runs (20 atoms, 36 k-points): from 8 s (bands at 36 k-points) to 20 s (bands at 320 k-points) on 16 vCPUs (AMD EPYC), summing to 94 s.", "BoltzTraP2, band interpolation and Boltzmann transport (20 atoms, 11 bands, 558 irreducible k-points): 19 s on 4 vCPUs (AMD EPYC).", "Together these used 26 vCPU-minutes."]}}